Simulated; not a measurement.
{"formula": "Y6PdAl", "space_group": "I4/mmm", "property": "altermagnetism and spin splitting", "method": {"name": "r²SCAN", "program": "dft", "known_error": "Its classing of a given order agreed with a second analysis for all 137 antiferromagnets in our tests, so it is as sure as the calculated order and structure."}, "notes": ["The remaining notes are on the crystal's structure and ground state.", "r²SCAN can give a metal moments that are too large, or that the real one lacks, and can choose the wrong order."], "caution": "The crystal's structure or ground state is in some doubt; see the notes after the results.", "structure": {"cell": {"a": 5.045, "c": 17.828}, "sites": [["Y", "4e", 0, 0, 0.2561], ["Y", "8g", 0, 0.5, 0.1001], ["Pd", "2a", 0, 0, 0], ["Al", "2b", 0, 0, 0.5]], "relaxed_in": "r²SCAN", "starting_structure": "a calculated one from the Alexandria database"}, "values": {"is_altermagnet": false, "largest_spin_moment_within_a_sphere_μB": 0.39}, "ground_state": {"method": "r²SCAN", "program": "dft", "energy_above_hull_meV_per_atom": 98, "magnetic_order": "antiferromagnetic"}, "notes_on_the_results": {"notes": ["In the calculated order, spins are opposed in half of the Y1–Y1 pairs at 3.57 Å and in all at 5.05 Å. An element's sites are numbered as they come in the structure. The real crystal's pattern can be another.", "It isn't an altermagnet, since a translation takes one spin's atoms to the other's, which makes the two spins' bands the same at every k-point. None of the orders that were searched is one.", "The remaining notes are on the crystal's structure and ground state.", "In its magnetic order, a distortion strains the crystal by up to 0.6%, which is averaged out in the structure that is given."]}}